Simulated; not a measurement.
{"material": "amorphous Al₀.₆P₀.₄O₁.₉ on InGaP₂", "family": "amorphous insulators on silicon, germanium and other cubic channels", "design": {"channel": "InGaP2", "host": "Al", "guest": "P", "share": 0.4, "nitrogen": 0}, "what": "one periodic stack of amorphous Al₀.₆P₀.₄O₁.₉ and InGaP₂(001), with two interfaces", "formula": "Al30Ga24In24O107P60", "method": "A stack is periodic, with two abrupt interfaces on InGaP₂(001), and has no native oxide, interlayer, hydrogen or fixed charge. Both of the channel's faces end in Ga and In. The insulator has just enough extra anions to take the electrons of the faces' cut bonds. The channel is an unstrained, ordered cell of eight atoms, and not a random alloy. The insulator was melted and quenched between the faces by the learned potential PET-MAD, with every mass set to 25 u, under restraints that keep the channel whole, its back bonds free of anions, the anions apart and the film unpolarised. Then r²SCAN relaxed it for up to about eight steps at one k-point, with the channel's inner planes held, and lined up the two sides by the potentials at their atoms. The insulator's edges are medians over 5 cells of the glass alone, which PET-MAD quenched and r²SCAN relaxed. They are from PBE0 with 1/ε∞ of exact exchange, in one snapshot of PET-MAD's zero-point and 300 K vibrations. The channel's edges are HSE06's at r²SCAN's lattice, with the valence edge raised as spin–orbit coupling raises r²SCAN's. The code is our DFT code, but for the channel's lattice and spin–orbit shift and the glass's ε∞, which are VASP's.", "check_against_measurements": {"summary": "This method failed its check, against internal photoemission from one group on 12 channels and photoemission from seven groups on silicon. Between channels, a change in the insulator's conduction edge over the channel's valence edge was 0.68 eV off (root mean square), where 0.5 was allowed and predicting no change gives 0.70. A change of insulator was 0.69 eV off for electrons, against 0.64, and 0.87 for holes, against 0.92. Without silica, both were about twice as far off as predicting no change. Against internal photoemission, the conduction edges of insulators other than silica lay 0.5 eV too low on silicon, on average, and 0.5 eV too high on germanium. Barriers for holes were 0.7 eV too high on average, and Al₂O₃'s and HfO₂'s on silicon 0.9 to 2.3 eV too high. Nine of the alloy channels weren't compared, SiGe among them. The channel's gap, which the barrier for electrons subtracts, is unchecked, as are the density, the permittivity and the bonds.", "properties": {}}, "caveats": ["The potential feels no long-range field, and it sets where the ions near the interface end up, and so the interface's dipole. Melting eight pairs again in r²SCAN moved their mean barriers by up to 0.7 eV, and the standard errors leave that out.", "A stack has a gap if r²SCAN gives it over 0.3 eV at its one k-point. The others are averaged in, and the mean is unsound if they are the majority.", "By our own rule, a cell is partly crystallised if its cations' strongest Bragg peak is over half a perfect crystal's. Glassy ones have 0.15 to 0.4 of it, and some lie between.", "The hybrid's gaps of these glasses can miss those of real films by about 2 eV either way. Silica's is 9.9 eV against a measured 8.9 (Afanas'ev and Stesmans, 2000)."], "this_stack": {"electron_barrier_ev": 4.236, "hole_barrier_ev": 2.65, "r2scan_gap_at_one_k_point_ev": 1.295}, "mean_of_all_stacks": {"electron_barrier_ev": 3.398, "hole_barrier_ev": 3.482, "percent_with_a_gap": 90.0}, "partly_crystallised": false, "strongest_bragg_peak_of_the_cations": 0.143, "mean_atom_of_the_channel_faces": {"bonds_to_insulator_anions": 2.125, "bonds_to_insulator_cations": 0.312, "bonds_along_the_face": 0.0, "share_with_under_four_bonds": 0.125}, "largest_force_left_ev_angstrom": 0.484, "quench_ps": 13.8, "structure_from_learned_potential": {"lattice_angstrom": [[11.355, 0.0, 0.0], [0.0, 11.355, 0.0], [0.0, 0.0, 33.663]], "sites_fractional": [["Ga", 0.9937, 0.0136, 0.4068], ["In", 0.2398, 0.2392, 0.4227], ["Ga", 0.0188, 0.5344, 0.4144], ["In", 0.2883, 0.7962, 0.4316], ["Ga", 0.5021, 0.0029, 0.4226], ["In", 0.7345, 0.2385, 0.4347], ["Ga", 0.4969, 0.5178, 0.4204], ["In", 0.7785, 0.7911, 0.4239], ["P", 0.1155, 0.3796, 0.3816], ["P", 0.3857, 0.1279, 0.3798], ["P", 0.1245, 0.8733, 0.3815], ["P", 0.3807, 0.6439, 0.3816], ["P", 0.6145, 0.3738, 0.3862], ["P", 0.8686, 0.1439, 0.3756], ["P", 0.6176, 0.8758, 0.3805], ["P", 0.8816, 0.6389, 0.3783], ["Ga", 0.9979, 0.2547, 0.3369], ["In", 0.2535, 0.0016, 0.3372], ["Ga", 0.0055, 0.7533, 0.3367], ["In", 0.2543, 0.5061, 0.3387], ["Ga", 0.5016, 0.2527, 0.3391], ["In", 0.7483, 0.001, 0.3367], ["Ga", 0.5034, 0.7532, 0.3379], ["In", 0.7476, 0.4977, 0.3396], ["P", 0.1144, 0.125, 0.2951], ["P", 0.3856, 0.375, 0.2951], ["P", 0.1144, 0.625, 0.2951], ["P", 0.3856, 0.875, 0.2951], ["P", 0.6144, 0.125, 0.2951], ["P", 0.8856, 0.375, 0.2951], ["P", 0.6144, 0.625, 0.2951], ["P", 0.8856, 0.875, 0.2951], ["Ga", 0.0, 0.0, 0.253], ["In", 0.25, 0.25, 0.253], ["Ga", 0.0, 0.5, 0.253], ["In", 0.25, 0.75, 0.253], ["Ga", 0.5, 0.0, 0.253], ["In", 0.75, 0.25, 0.253], ["Ga", 0.5, 0.5, 0.253], ["In", 0.75, 0.75, 0.253], ["P", 0.1144, 0.375, 0.2108], ["P", 0.3856, 0.125, 0.2108], ["P", 0.1144, 0.875, 0.2108], ["P", 0.3856, 0.625, 0.2108], ["P", 0.6144, 0.375, 0.2108], ["P", 0.8856, 0.125, 0.2108], ["P", 0.6144, 0.875, 0.2108], ["P", 0.8856, 0.625, 0.2108], ["Ga", 0.0, 0.25, 0.1687], ["In", 0.25, 0.0, 0.1687], ["Ga", 0.0, 0.75, 0.1687], ["In", 0.25, 0.5, 0.1687], ["Ga", 0.5, 0.25, 0.1687], ["In", 0.75, 0.0, 0.1687], ["Ga", 0.5, 0.75, 0.1687], ["In", 0.75, 0.5, 0.1687], ["P", 0.1144, 0.125, 0.1265], ["P", 0.3856, 0.375, 0.1265], ["P", 0.1144, 0.625, 0.1265], ["P", 0.3856, 0.875, 0.1265], ["P", 0.6144, 0.125, 0.1265], ["P", 0.8856, 0.375, 0.1265], ["P", 0.6144, 0.625, 0.1265], ["P", 0.8856, 0.875, 0.1265], ["Ga", 0.0025, 0.9906, 0.0861], ["In", 0.2528, 0.2503, 0.0862], ["Ga", 0.0001, 0.5022, 0.0861], ["In", 0.2526, 0.7477, 0.0837], ["Ga", 0.5047, 0.0006, 0.0842], ["In", 0.7505, 0.2478, 0.0836], ["Ga", 0.499, 0.5093, 0.0828], ["In", 0.7512, 0.7482, 0.0814], ["P", 0.1161, 0.379, 0.0477], ["P", 0.3898, 0.125, 0.0434], ["P", 0.1232, 0.8792, 0.0434], ["P", 0.378, 0.6252, 0.0381], ["P", 0.6284, 0.3902, 0.0428], ["P", 0.884, 0.1084, 0.0452], ["P", 0.6136, 0.8804, 0.0391], ["P", 0.9034, 0.63, 0.0434], ["Ga", 0.0368, 0.214, 0.015], ["In", 0.2052, 0.0582, 0.0071], ["Ga", 0.0333, 0.7456, 0.9974], ["In", 0.2341, 0.4894, 0.9953], ["Ga", 0.4693, 0.2933, 0.0154], ["In", 0.7799, 0.9717, 0.9962], ["Ga", 0.4628, 0.7831, 0.0004], ["In", 0.7794, 0.4982, 0.9974], ["O", 0.1811, 0.4631, 0.8179], ["O", 0.1017, 0.278, 0.4923], ["O", 0.3457, 0.6077, 0.8337], ["Al", 0.6041, 0.5096, 0.7781], ["P", 0.4113, 0.7053, 0.861], ["O", 0.4567, 0.3841, 0.6306], ["O", 0.995, 0.8379, 0.5031], ["Al", 0.844, 0.9442, 0.7837], ["Al", 0.8762, 0.861, 0.9219], ["O", 0.5953, 0.6161, 0.4492], ["O", 0.4223, 0.3374, 0.7022], ["Al", 0.0558, 0.7055, 0.4951], ["P", 0.6607, 0.7113, 0.9457], ["O", 0.2391, 0.1892, 0.5559], ["Al", 0.4894, 0.3672, 0.8261], ["O", 0.5131, 0.6172, 0.5936], ["O", 0.6198, 0.0867, 0.4481], ["O", 0.7496, 0.431, 0.8768], ["O", 0.239, 0.0397, 0.6231], ["O", 0.7022, 0.2409, 0.4982], ["O", 0.0647, 0.6152, 0.616], ["O", 0.2351, 0.0432, 0.8479], ["Al", 0.6459, 0.3686, 0.5227], ["Al", 0.1166, 0.505, 0.7722], ["Al", 0.3655, 0.443, 0.7355], ["O", 0.9717, 0.8101, 0.6724], ["O", 0.3868, 0.9538, 0.9075], ["Al", 0.0121, 0.4518, 0.6074], ["P", 0.0136, 0.1937, 0.4738], ["Al", 0.9059, 0.9537, 0.4928], ["O", 0.6144, 0.6777, 0.5206], ["O", 0.3677, 0.6792, 0.9037], ["O", 0.3723, 0.3745, 0.9867], ["O", 0.3973, 0.1768, 0.6525], ["O", 0.7359, 0.0428, 0.7961], ["Al", 0.3766, 0.9702, 0.8539], ["O", 0.0699, 0.608, 0.4566], ["O", 0.3577, 0.4031, 0.8568], ["O", 0.7953, 0.7065, 0.6189], ["O", 0.9141, 0.2643, 0.4554], ["O", 0.585, 0.873, 0.5761], ["O", 0.1419, 0.4032, 0.9469], ["O", 0.1546, 0.6558, 0.7702], ["O", 0.6756, 0.0727, 0.879], ["O", 0.673, 0.6127, 0.9159], ["P", 0.7649, 0.0957, 0.9101], ["O", 0.7864, 0.6893, 0.4748], ["O", 0.8646, 0.4974, 0.6043], ["Al", 0.667, 0.5784, 0.8639], ["O", 0.3733, 0.4699, 0.453], ["Al", 0.2165, 0.6744, 0.9188], ["O", 0.2011, 0.8301, 0.9206], ["O", 0.2027, 0.7375, 0.5732], ["O", 0.8935, 0.2739, 0.777], ["Al", 0.282, 0.0568, 0.5708], ["P", 0.804, 0.3615, 0.909], ["O", 0.0865, 0.3872, 0.5711], ["Al", 0.2327, 0.6913, 0.7252], ["P", 0.3251, 0.0568, 0.6564], ["O", 0.464, 0.4205, 0.7754], ["P", 0.0685, 0.7026, 0.5795], ["O", 0.9222, 0.82, 0.7583], ["O", 0.8496, 0.8647, 0.8309], ["O", 0.2709, 0.0153, 0.778], ["P", 0.527, 0.9487, 0.6934], ["Al", 0.0155, 0.6595, 0.6687], ["O", 0.2859, 0.4133, 0.519], ["O", 0.3656, 0.5905, 0.7199], ["O", 0.89, 0.9337, 0.4394], ["O", 0.0968, 0.9138, 0.8101], ["O", 0.9586, 0.482, 0.9777], ["O", 0.5005, 0.3784, 0.5044], ["Al", 0.7316, 0.0762, 0.6426], ["O", 0.7141, 0.4907, 0.497], ["O", 0.0367, 0.2414, 0.7116], ["O", 0.4241, 0.0204, 0.5851], ["O", 0.1379, 0.8559, 0.7325], ["Al", 0.6206, 0.0964, 0.8266], ["O", 0.5803, 0.6386, 0.7545], ["O", 0.3437, 0.8766, 0.9775], ["Al", 0.6675, 0.0859, 0.499], ["O", 0.46, 0.9919, 0.7295], ["O", 0.3942, 0.7745, 0.5406], ["P", 0.1712, 0.0269, 0.808], ["Al", 0.5694, 0.4812, 0.606], ["O", 0.4975, 0.0109, 0.8301], ["O", 0.8291, 0.9662, 0.6349], ["O", 0.6306, 0.0764, 0.6021], ["Al", 0.3014, 0.944, 0.7342], ["Al", 0.9907, 0.8942, 0.7176], ["P", 0.8595, 0.3937, 0.7581], ["O", 0.533, 0.7458, 0.9535], ["O", 0.2163, 0.7525, 0.4973], ["O", 0.22, 0.0315, 0.9478], ["O", 0.7885, 0.6547, 0.8438], ["Al", 0.0632, 0.7821, 0.7823], ["O", 0.0198, 0.3862, 0.6562], ["O", 0.9674, 0.476, 0.7652], ["O", 0.7674, 0.9787, 0.5091], ["P", 0.7999, 0.5778, 0.6342], ["O", 0.2034, 0.4167, 0.737], ["Al", 0.9079, 0.2896, 0.6784], ["P", 0.0113, 0.387, 0.9509], ["P", 0.8895, 0.743, 0.845], ["P", 0.677, 0.6165, 0.4865], ["O", 0.9784, 0.2634, 0.9667], ["Al", 0.1337, 0.3541, 0.6923], ["O", 0.568, 0.2419, 0.8288], ["O", 0.5848, 0.4928, 0.8306], ["O", 0.2502, 0.3383, 0.6579], ["O", 0.3478, 0.7957, 0.7334], ["O", 0.9762, 0.0945, 0.5012], ["O", 0.8152, 0.2254, 0.901], ["P", 0.5534, 0.005, 0.5737], ["O", 0.3993, 0.9183, 0.4524], ["O", 0.9282, 0.8531, 0.9718], ["O", 0.2587, 0.0486, 0.6955], ["O", 0.3485, 0.2562, 0.4707], ["O", 0.0879, 0.1268, 0.4393], ["O", 0.8105, 0.1992, 0.6567], ["O", 0.0924, 0.1324, 0.7962], ["O", 0.0321, 0.6363, 0.5427], ["P", 0.2675, 0.5012, 0.8497], ["O", 0.9423, 0.3958, 0.9099], ["O", 0.5523, 0.8163, 0.6951], ["O", 0.9364, 0.0279, 0.743], ["O", 0.7504, 0.3777, 0.95], ["O", 0.712, 0.6661, 0.9853], ["O", 0.1971, 0.5493, 0.8855], ["O", 0.236, 0.933, 0.5418], ["O", 0.4262, 0.9614, 0.658], ["O", 0.8719, 0.0118, 0.9093], ["O", 0.0008, 0.8108, 0.5918], ["P", 0.2676, 0.8051, 0.5364], ["Al", 0.1763, 0.3149, 0.5386], ["O", 0.8801, 0.5853, 0.6718], ["Al", 0.4779, 0.7066, 0.7256], ["O", 0.3571, 0.8163, 0.8445], ["O", 0.1516, 0.6515, 0.9679], ["O", 0.9299, 0.7577, 0.8895], ["O", 0.6362, 0.3918, 0.5722], ["O", 0.5425, 0.695, 0.8588], ["Al", 0.5334, 0.7305, 0.5615], ["Al", 0.8831, 0.8341, 0.6271], ["O", 0.6799, 0.5262, 0.6432], ["O", 0.7195, 0.0933, 0.9534], ["O", 0.7266, 0.8258, 0.9339], ["O", 0.837, 0.3774, 0.7139], ["Al", 0.9925, 0.1681, 0.7565], ["O", 0.7488, 0.4473, 0.7761], ["O", 0.6313, 0.0229, 0.6822], ["P", 0.2904, 0.9218, 0.9365], ["P", 0.3774, 0.379, 0.4878], ["P", 0.3833, 0.3163, 0.6595], ["O", 0.5555, 0.0582, 0.532], ["O", 0.9973, 0.6988, 0.8227], ["O", 0.1377, 0.6197, 0.693]]}, "structure_after_r2scan": {"lattice_angstrom": [[11.355, 0.0, 0.0], [0.0, 11.355, 0.0], [0.0, 0.0, 33.663]], "sites_fractional": [["Ga", 0.9983, 0.0104, 0.4025], ["In", 0.2348, 0.2343, 0.4214], ["Ga", 0.0153, 0.5358, 0.4117], ["In", 0.2774, 0.7797, 0.4308], ["Ga", 0.4893, 0.9986, 0.419], ["In", 0.7338, 0.2274, 0.4329], ["Ga", 0.4881, 0.4998, 0.4201], ["In", 0.7658, 0.8044, 0.4311], ["P", 0.11, 0.376, 0.3809], ["P", 0.3816, 0.1303, 0.3772], ["P", 0.1266, 0.8672, 0.3787], ["P", 0.3791, 0.6347, 0.3817], ["P", 0.6155, 0.3678, 0.3851], ["P", 0.8665, 0.1393, 0.3739], ["P", 0.6125, 0.8696, 0.3809], ["P", 0.8735, 0.6458, 0.3797], ["Ga", 0.9957, 0.2527, 0.3364], ["In", 0.2523, 0.9999, 0.3365], ["Ga", 0.0011, 0.7504, 0.3368], ["In", 0.2508, 0.5021, 0.3389], ["Ga", 0.5022, 0.2525, 0.3382], ["In", 0.7432, 0.9943, 0.3373], ["Ga", 0.5003, 0.748, 0.3383], ["In", 0.7481, 0.4991, 0.3405], ["P", 0.1144, 0.125, 0.2951], ["P", 0.3856, 0.375, 0.2951], ["P", 0.1144, 0.625, 0.2951], ["P", 0.3856, 0.875, 0.2951], ["P", 0.6144, 0.125, 0.2951], ["P", 0.8856, 0.375, 0.2951], ["P", 0.6144, 0.625, 0.2951], ["P", 0.8856, 0.875, 0.2951], ["Ga", 0.0, 0.0, 0.253], ["In", 0.25, 0.25, 0.253], ["Ga", 0.0, 0.5, 0.253], ["In", 0.25, 0.75, 0.253], ["Ga", 0.5, 0.0, 0.253], ["In", 0.75, 0.25, 0.253], ["Ga", 0.5, 0.5, 0.253], ["In", 0.75, 0.75, 0.253], ["P", 0.1144, 0.375, 0.2108], ["P", 0.3856, 0.125, 0.2108], ["P", 0.1144, 0.875, 0.2108], ["P", 0.3856, 0.625, 0.2108], ["P", 0.6144, 0.375, 0.2108], ["P", 0.8856, 0.125, 0.2108], ["P", 0.6144, 0.875, 0.2108], ["P", 0.8856, 0.625, 0.2108], ["Ga", 0.0, 0.25, 0.1687], ["In", 0.25, 0.0, 0.1687], ["Ga", 0.0, 0.75, 0.1687], ["In", 0.25, 0.5, 0.1687], ["Ga", 0.5, 0.25, 0.1687], ["In", 0.75, 0.0, 0.1687], ["Ga", 0.5, 0.75, 0.1687], ["In", 0.75, 0.5, 0.1687], ["P", 0.1144, 0.125, 0.1265], ["P", 0.3856, 0.375, 0.1265], ["P", 0.1144, 0.625, 0.1265], ["P", 0.3856, 0.875, 0.1265], ["P", 0.6144, 0.125, 0.1265], ["P", 0.8856, 0.375, 0.1265], ["P", 0.6144, 0.625, 0.1265], ["P", 0.8856, 0.875, 0.1265], ["Ga", 0.0001, 0.9956, 0.0861], ["In", 0.2587, 0.2425, 0.087], ["Ga", 0.0025, 0.5006, 0.086], ["In", 0.2527, 0.7456, 0.084], ["Ga", 0.5093, 0.9957, 0.0843], ["In", 0.7484, 0.2476, 0.0846], ["Ga", 0.4971, 0.5075, 0.0833], ["In", 0.7548, 0.7427, 0.0808], ["P", 0.1262, 0.3749, 0.0486], ["P", 0.3964, 0.1256, 0.0419], ["P", 0.1107, 0.8697, 0.043], ["P", 0.3722, 0.6175, 0.0373], ["P", 0.6209, 0.3845, 0.0426], ["P", 0.8748, 0.1046, 0.0427], ["P", 0.6122, 0.8716, 0.0379], ["P", 0.9015, 0.6168, 0.0397], ["Ga", 0.9952, 0.2485, 0.018], ["In", 0.2469, 0.0038, 0.0086], ["Ga", 0.025, 0.7334, 0.9948], ["In", 0.2315, 0.4815, 0.9921], ["Ga", 0.467, 0.295, 0.0097], ["In", 0.7759, 0.9565, 0.9929], ["Ga", 0.4644, 0.766, 0.9991], ["In", 0.7681, 0.4838, 0.9963], ["O", 0.1786, 0.4358, 0.8151], ["O", 0.1008, 0.263, 0.4916], ["O", 0.3404, 0.5832, 0.8325], ["Al", 0.5978, 0.4847, 0.7777], ["P", 0.4027, 0.6799, 0.8609], ["O", 0.4493, 0.3635, 0.6282], ["O", 0.9908, 0.8213, 0.5003], ["Al", 0.8278, 0.9148, 0.7828], ["Al", 0.8689, 0.8427, 0.9185], ["O", 0.5755, 0.5961, 0.4525], ["O", 0.423, 0.3268, 0.701], ["Al", 0.062, 0.6939, 0.4934], ["P", 0.6547, 0.6945, 0.9439], ["O", 0.2351, 0.1598, 0.5548], ["Al", 0.4812, 0.3437, 0.8254], ["O", 0.5085, 0.5928, 0.5924], ["O", 0.6084, 0.0813, 0.4438], ["O", 0.7504, 0.413, 0.8765], ["O", 0.2522, 0.0219, 0.627], ["O", 0.7038, 0.2157, 0.4961], ["O", 0.0643, 0.5813, 0.6131], ["O", 0.2214, 0.0114, 0.8459], ["Al", 0.6438, 0.3448, 0.5196], ["Al", 0.1091, 0.4758, 0.7701], ["Al", 0.3577, 0.4261, 0.7352], ["O", 0.9525, 0.7839, 0.6695], ["O", 0.3738, 0.9407, 0.9051], ["Al", 0.0136, 0.42, 0.6069], ["P", 0.0098, 0.1847, 0.472], ["Al", 0.9089, 0.9399, 0.4886], ["O", 0.6214, 0.6573, 0.5218], ["O", 0.3558, 0.6551, 0.9033], ["O", 0.3709, 0.3716, 0.9794], ["O", 0.4157, 0.1569, 0.6532], ["O", 0.7194, 0.0132, 0.7936], ["Al", 0.3655, 0.9457, 0.8514], ["O", 0.0852, 0.6172, 0.4496], ["O", 0.3501, 0.38, 0.8566], ["O", 0.7968, 0.6721, 0.6132], ["O", 0.9146, 0.2598, 0.453], ["O", 0.587, 0.8493, 0.5769], ["O", 0.1315, 0.3998, 0.9443], ["O", 0.1436, 0.6255, 0.7684], ["O", 0.659, 0.0477, 0.8763], ["O", 0.6671, 0.592, 0.9156], ["P", 0.7481, 0.0728, 0.9072], ["O", 0.7777, 0.6637, 0.4698], ["O", 0.8653, 0.462, 0.6013], ["Al", 0.6584, 0.5559, 0.8636], ["O", 0.3603, 0.433, 0.4477], ["Al", 0.2029, 0.6548, 0.9154], ["O", 0.1918, 0.8124, 0.9175], ["O", 0.2096, 0.7015, 0.5724], ["O", 0.8837, 0.2429, 0.7739], ["Al", 0.2813, 0.0331, 0.5737], ["P", 0.7937, 0.3385, 0.9093], ["O", 0.0901, 0.3641, 0.5695], ["Al", 0.2183, 0.6823, 0.7248], ["P", 0.3443, 0.0376, 0.6586], ["O", 0.4554, 0.3994, 0.7749], ["P", 0.0739, 0.6692, 0.5776], ["O", 0.8981, 0.7892, 0.7575], ["O", 0.8425, 0.8418, 0.8308], ["O", 0.2621, 0.9831, 0.7764], ["P", 0.5466, 0.9106, 0.6896], ["Al", 0.0114, 0.6364, 0.6669], ["O", 0.2933, 0.3833, 0.5177], ["O", 0.3543, 0.5737, 0.7207], ["O", 0.9063, 0.9212, 0.4349], ["O", 0.0866, 0.8806, 0.8073], ["O", 0.9429, 0.3942, 0.9862], ["O", 0.5055, 0.3545, 0.4952], ["Al", 0.7426, 0.042, 0.6356], ["O", 0.7115, 0.468, 0.4941], ["O", 0.0337, 0.2065, 0.7101], ["O", 0.4268, 0.9996, 0.5824], ["O", 0.1097, 0.8104, 0.7313], ["Al", 0.6049, 0.0703, 0.8235], ["O", 0.5725, 0.6153, 0.7548], ["O", 0.3385, 0.8598, 0.9748], ["Al", 0.6622, 0.062, 0.4935], ["O", 0.4988, 0.9637, 0.7281], ["O", 0.3989, 0.7545, 0.5393], ["P", 0.16, 0.9932, 0.8058], ["Al", 0.5638, 0.4564, 0.6039], ["O", 0.4793, 0.9862, 0.8236], ["O", 0.8333, 0.9386, 0.6164], ["O", 0.6311, 0.0579, 0.5988], ["Al", 0.3468, 0.9361, 0.7384], ["Al", 0.9697, 0.8597, 0.7168], ["P", 0.8517, 0.3628, 0.7548], ["O", 0.5265, 0.7293, 0.951], ["O", 0.2193, 0.7393, 0.4978], ["O", 0.2074, 0.0115, 0.9489], ["O", 0.7769, 0.6336, 0.8429], ["Al", 0.0467, 0.7499, 0.7795], ["O", 0.0209, 0.352, 0.6548], ["O", 0.9606, 0.4441, 0.7615], ["O", 0.7574, 0.9424, 0.4914], ["P", 0.8007, 0.5451, 0.6304], ["O", 0.1975, 0.3906, 0.7343], ["Al", 0.909, 0.2552, 0.6767], ["P", 0.0153, 0.3414, 0.9498], ["P", 0.8804, 0.7186, 0.8442], ["P", 0.671, 0.5944, 0.4859], ["O", 0.0251, 0.2115, 0.9629], ["Al", 0.1326, 0.3181, 0.6914], ["O", 0.5552, 0.2157, 0.8264], ["O", 0.5809, 0.4665, 0.8301], ["O", 0.2503, 0.2989, 0.6574], ["O", 0.344, 0.783, 0.7328], ["O", 0.9649, 0.0843, 0.4978], ["O", 0.7963, 0.2039, 0.8989], ["P", 0.5555, 0.9805, 0.572], ["O", 0.3829, 0.913, 0.4463], ["O", 0.9223, 0.8401, 0.9685], ["O", 0.2895, 0.0301, 0.6995], ["O", 0.3452, 0.2241, 0.4693], ["O", 0.0846, 0.1199, 0.437], ["O", 0.82, 0.1613, 0.6528], ["O", 0.0827, 0.0985, 0.7932], ["O", 0.0387, 0.613, 0.5386], ["P", 0.26, 0.4772, 0.8479], ["O", 0.9355, 0.3606, 0.9122], ["O", 0.5492, 0.7769, 0.6917], ["O", 0.9215, 0.9967, 0.7408], ["O", 0.7383, 0.3579, 0.9496], ["O", 0.7072, 0.6543, 0.9838], ["O", 0.1851, 0.53, 0.8819], ["O", 0.2333, 0.9058, 0.5471], ["O", 0.4438, 0.9405, 0.6567], ["O", 0.8581, 0.993, 0.9059], ["O", 0.0082, 0.7782, 0.5899], ["P", 0.271, 0.7813, 0.5384], ["Al", 0.1795, 0.2891, 0.5383], ["O", 0.8801, 0.5548, 0.6679], ["Al", 0.4681, 0.6819, 0.7263], ["O", 0.3502, 0.7912, 0.844], ["O", 0.138, 0.6362, 0.9648], ["O", 0.9242, 0.7335, 0.8884], ["O", 0.6236, 0.3678, 0.5683], ["O", 0.5337, 0.6694, 0.8592], ["Al", 0.5352, 0.7077, 0.562], ["Al", 0.881, 0.8028, 0.6213], ["O", 0.6801, 0.4954, 0.6393], ["O", 0.7034, 0.0709, 0.9505], ["O", 0.7198, 0.807, 0.9302], ["O", 0.8321, 0.3438, 0.7104], ["Al", 0.9816, 0.1345, 0.7547], ["O", 0.7401, 0.418, 0.7715], ["O", 0.6581, 0.9677, 0.6756], ["P", 0.278, 0.9053, 0.9337], ["P", 0.377, 0.3481, 0.4845], ["P", 0.3851, 0.2948, 0.6592], ["O", 0.5621, 0.022, 0.5288], ["O", 0.984, 0.6699, 0.8209], ["O", 0.1399, 0.6067, 0.6883]]}, "definitions": "The barrier for holes is the channel's valence edge less the insulator's, and that for electrons is the insulator's conduction edge less the channel's. By our own rule, the glass's valence edge passes over one filled level for every 20 anions, which in oxides usually puts it 0.2 to 0.7 eV under the highest, and with nitrogen can put it further. Its conduction edge passes over up to as many empty levels that are spread over fewer than ten atoms.", "run_times": ["r²SCAN and HSE06 on the channel's crystal in our DFT code (8 atoms): 85 s on 16 vCPUs (Intel Xeon).", "melt, quench and vibrations of the glass with PET-MAD, 6 runs (116 atoms): 2,844 to 3,034 s each on 4 vCPUs (AMD EPYC).", "r²SCAN relaxation of the glass in our DFT code, with no result: 338 s on 16 vCPUs (AMD EPYC).", "r²SCAN relaxation of the glass in our DFT code, 5 runs (116 atoms): 113 to 223 s each on 16 vCPUs (AMD EPYC).", "levels of the glass in our DFT code, once with HSE06 and twice with dielectric-dependent PBE0, 5 runs (116 atoms): 289 to 526 s each on 16 vCPUs (AMD EPYC, Intel Xeon).", "melt and quench of the insulator on the channel with PET-MAD, 10 runs (245 atoms): 583 to 2,730 s each on 16 vCPUs (AMD EPYC, Intel Xeon).", "r²SCAN relaxation of the stack in our DFT code, 10 runs (245 atoms): 222 to 728 s each on 16 vCPUs (AMD EPYC, Intel Xeon)."]}